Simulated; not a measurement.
{"formula": "Y4Ti3O12", "space_group": "P-1", "property": "Seebeck coefficient against doping and temperature", "of": {"carriers": "holes"}, "method": {"name": "Boltzmann equation at a constant relaxation time, on HSE06's bands with spin–orbit coupling, as our own script fitted them to its levels and r²SCAN's", "program": "The DFT code and BoltzTraP2 26.3.1", "known_error": "In our only tests with gaps over 1 eV in r²SCAN, on three oxides and TiCoSb, whose gaps reach 2.2 eV, it fell short of all 14 measured coefficients, typically by a third. Our checks add no k-points between the lines that a note describes, so a value can occasionally be off by several times what they show, above all where many bands cross near an edge, as in a supercell."}, "notes": ["Each mass is that of one parabolic band with as many holes and the same conductivity or Seebeck coefficient.", "While one sign of carrier conducts, the coefficient depends on how the relaxation time changes with energy, and not on its length. The second set of values has scattering in proportion to the density of states, which in doped crystals missed measurements by more, nearly always falling short, and sometimes had the wrong sign.", "The highest power factor is sought among the dopings of 10¹⁷ to 10²¹ per cm³ that give the coefficient the carriers' own sign, and leave the Fermi level within 0.5 eV of the gap.", "Doping only moves the Fermi level in the static crystal's bands, which is crude at 10²¹ per cm³. Phonon drag and polarons are left out, and whether the crystal can be so doped or so heated isn't calculated.", "The remaining notes are on the crystal's structure and ground state.", "In a wide-gap oxide of Ti, V, Nb, Ta, Mo or W, the gap in r²SCAN is typically 0 to 15% below the measured edge of absorption, by our tests."], "caution": "Some of these results are doubtful; see the notes after them.", "structure": {"cell": {"a": 6.171, "b": 6.386, "c": 12.791, "alpha": 99.35, "beta": 102.93, "gamma": 96.06}, "sites": [["Y", "2i", 0.1067, 0.1364, 0.4063], ["Y", "2i", 0.2251, 0.3956, 0.688], ["Y", "2i", 0.209, 0.402, 0.1808], ["Y", "2i", 0.3724, 0.709, 0.9569], ["Ti", "2i", 0.0625, 0.1518, 0.8946], ["Ti", "2i", 0.3286, 0.646, 0.443], ["Ti", "2i", 0.4981, 0.9738, 0.7155], ["O", "2i", 0.0242, 0.7765, 0.98], ["O", "2i", 0.0941, 0.4077, 0.8447], ["O", "2i", 0.0914, 0.432, 0.3403], ["O", "2i", 0.0922, 0.8064, 0.4581], ["O", "2i", 0.1742, 0.0315, 0.2148], ["O", "2i", 0.2166, 0.0507, 0.6998], ["O", "2i", 0.4136, 0.5376, 0.0901], ["O", "2i", 0.33, 0.4321, 0.5331], ["O", "2i", 0.3303, 0.0649, 0.9311], ["O", "2i", 0.4083, 0.7129, 0.3139], ["O", "2i", 0.4375, 0.7224, 0.7702], ["O", "2i", 0.4847, 0.1384, 0.419]], "relaxed_in": "r²SCAN", "starting_structure": "a guess, made by putting other elements into a known structure and scaling its cell"}, "values": {"net_doping_per_cm3": [1e+18, 1e+19, 1e+20, 1e+21], "seebeck_coefficient_microvolt_per_K": {"300 K": [666, 468, 270, 85], "600 K": [729, 531, 333, 138], "900 K": [764, 565, 367, 169]}, "seebeck_coefficient_with_scattering_by_density_of_states_microvolt_per_K": {"300 K": [643, 444, 246, 51], "600 K": [697, 499, 300, 101], "900 K": [733, 535, 336, 137]}, "seebeck_coefficient_by_axis_microvolt_per_K": {"best conducting": {"300 K": [666, 468, 270, 84], "600 K": [724, 525, 327, 129], "900 K": [754, 555, 357, 156]}, "second": {"300 K": [672, 474, 275, 88], "600 K": [752, 554, 357, 172], "900 K": [795, 596, 399, 205]}, "third": {"300 K": [629, 431, 238, 113], "600 K": [755, 557, 361, 188], "900 K": [826, 627, 430, 243]}}, "conductivity_over_relaxation_time_1e18_per_ohm_m_s": {"300 K": [0.0064, 0.064, 0.63, 5.1], "600 K": [0.0045, 0.045, 0.44, 3.7], "900 K": [0.0032, 0.032, 0.31, 2.7]}, "conductivity_over_relaxation_time_by_axis_1e18_per_ohm_m_s": {"best conducting": {"300 K": [0.016, 0.16, 1.6, 13], "600 K": [0.011, 0.11, 1.1, 8.8], "900 K": [0.0075, 0.075, 0.73, 6.2]}, "second": {"300 K": [0.0029, 0.029, 0.28, 2.3], "600 K": [0.0022, 0.022, 0.22, 2.0], "900 K": [0.0018, 0.018, 0.18, 1.6]}, "third": {"300 K": [0.00045, 0.0045, 0.041, 0.27], "600 K": [0.0003, 0.003, 0.03, 0.26], "900 K": [0.00026, 0.0026, 0.026, 0.25]}}, "fermi_level_below_the_valence_band_top_eV": {"300 K": [-0.15, -0.09, -0.02, 0.07], "600 K": [-0.34, -0.23, -0.1, 0.04], "900 K": [-0.57, -0.39, -0.21, -0.01]}, "conductivity_mass_in_electron_masses": {"300 K": [4.4, 4.4, 4.5, 5.5], "600 K": [6.2, 6.3, 6.4, 7.6], "900 K": [8.9, 8.9, 9.0, 10]}, "seebeck_mass_in_electron_masses": {"300 K": [3.8, 3.8, 3.7, 3.0], "600 K": [3.1, 3.1, 3.1, 2.7], "900 K": [2.7, 2.7, 2.7, 2.4]}, "highest_power_factor_over_relaxation_time_1e10_W_per_m_K2_s": {"300 K": 5.7, "600 K": 7.8, "900 K": 7.9}, "doping_at_that_power_factor_per_cm3": {"300 K": 3e+20, "600 K": 5e+20, "900 K": 7e+20}, "seebeck_coefficient_at_that_power_factor_microvolt_per_K": {"300 K": 177, "600 K": 189, "900 K": 195}, "gap_of_these_bands_eV": 4.47}, "ground_state": {"method": "r²SCAN", "program": "dft", "energy_above_hull_meV_per_atom": 57, "magnetic_order": "none"}, "notes_on_the_results": {"notes": ["The bands are r²SCAN's, corrected by a fit to HSE06's own levels at 37 k-points. Near the edges the fit misses a point that is left out of it by about 4 meV, on average.", "The bands have a gap of 4.47 eV, against a gap of 3.26 eV in r²SCAN with spin–orbit coupling.", "The sums count the calculated bands' states within 1.2 eV of the band edges, with BoltzTraP2's limit on the Fermi function's argument (fd._FD_XMAX) set to 60. For the second set, our script finds the mean squared velocity at each energy in bins of 0.005 meV, on up to eight randomly shifted k-meshes.", "BoltzTraP2 interpolated the bands from 328 k-points that symmetry leaves distinct, and misses further points near the edges by about 1 meV. The crystal's lattice planes lie up to 12.2 Å apart, so each k-point near a band edge was put on a line of 12 across the zone, at right angles to those planes. As a check, the sums were repeated with lines of half as many, and with a Fourier series that is smoother from one line to the next, each time with other random shifts. That changes the given tables of Seebeck coefficients and conductivities by 5% or less, with a coefficient's size taken as at least 86 μV/K and at most 500.", "The values without an axis are for grains of all orientations side by side. In so low a symmetry the axes are the conductivity's principal ones, which are found anew at each doping and temperature. It can conduct under 5% as well along the third as it does at best, so the coefficient there is of little use.", "The remaining notes are on the crystal's structure and ground state.", "The crystal's relaxation moved far from the starting structure."]}, "run_times": {"this_property": ["r²SCAN+SOC single point with band energies, 6 runs (38 atoms, 24 k-points): from 23 s (bands at 7 k-points) to 3.1 min (bands at 30 k-points) on 16 vCPUs, summing to 6.1 min.", "Gaussian-process model of a hybrid's correction to the bands, 3 runs: 2 s each on 4 vCPUs (AMD EPYC), summing to 6 s.", "HSE06+SOC single point with band energies, 5 runs (38 atoms, 12 k-points, bands at 6 k-points, light settings): 4.7 to 8.9 min each on 16 vCPUs (Intel Xeon), summing to 32 min.", "r²SCAN+SOC single point with band energies, 5 runs (38 atoms, 24 k-points): from 93 s to 6.4 min (both of those: bands at 49 k-points) on 16 vCPUs (Intel Xeon), summing to 18 min.", "BoltzTraP2, band interpolation and Boltzmann transport, 3 runs (38 atoms, 29 bands): from 25 s (166 irreducible k-points) to 32 s (328 irreducible k-points) on 4 vCPUs (AMD EPYC), summing to 88 s.", "Together these used 15 vCPU-hours."]}}